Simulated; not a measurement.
{"formula": "RaSn5Br12", "space_group": "C2/m", "property": "relaxed structure and formation energy", "method": {"name": "r²SCAN+rVV10", "program": "our DFT code", "known_error": "On layered crystals in our tests, it missed measured formation enthalpies by 0.08 eV per atom and volumes by 1.9% on average."}, "notes": ["The values with spin–orbit coupling rest on a further run, with no atom moved. All the others leave it out. In our tests on six compounds, our DFT code and VASP differed by 0.01 eV per atom on average in the coupling's effect on the formation energy.", "The hull is built from a list of measured and predicted phases of these elements, in the same method. Most of those were relaxed by a learned potential and then loosely by DFT, which in a few left the potential's cell as it was.", "A label such as Sn1 counts that element's sites, in the structure's order.", "The formation energy is relative to bcc Ra, grey Sn and solid Br₂.", "Our list of phases has no other structure of this formula, so none was compared.", "Nearly all the compounds of Ra from which the hull is built are copies of like elements' compounds, so a missing competing phase is likelier than usual.", "Radium has no stable isotope, so this crystal is radioactive.", "The gap of a halide in r²SCAN+rVV10 is typically 25 to 35% too narrow, by our tests."], "caution": "Some of these results are doubtful; see the notes after them.", "values": {"formation_energy_eV_per_atom": -1.033, "energy_above_hull_meV_per_atom": 79, "cohesive_energy_eV_per_atom": 3.08, "band_gap_eV": 2.02, "density_g_per_cm3": 4.66, "volume_Å3_per_atom": 35.22, "magnetic_order": "none", "formation_energy_with_spin_orbit_eV_per_atom": -1.022, "band_gap_with_spin_orbit_eV": 1.95, "dimensions_of_bonding": 2, "is_polar": false, "nearest_neighbours_Å": {"Sn–Br": 2.98, "Ra–Br": 3.28}, "neighbours": {"Ra": "6 Br at 3.28 Å [RaBr₆ octahedron, angles 84 to 96°]", "Sn1 and Sn3": "6 Br at 2.98 to 3.06 Å [SnBr₆ octahedron, angles 83 to 97°]", "Sn2": "6 Br (4 at 2.98 and 2 at 2.99 Å) [SnBr₆ octahedron, angles 83 to 95°]", "Br1": "3 Sn (1 at 3.02 and 2 at 3.06 Å)", "Br2 and Br4": "2 Sn at 2.98 to 2.99 Å and 1 Ra at 3.28 Å", "Br3": "3 Sn (1 at 2.98 and 2 at 3.01 Å)"}, "lowest_mixture_of_other_formulas": [{"formula": "SnBr2", "space_group": "Pnma", "share_of_atoms": 0.833, "formation_energy_eV_per_atom": -0.832, "structure_is_from": "the Materials Project"}, {"formula": "RaBr2", "space_group": "Pnma", "share_of_atoms": 0.167, "formation_energy_eV_per_atom": -2.511, "structure_is_by_analogy": true}], "energy_above_that_mixture_meV_per_atom": 79}, "structure": {"cell": {"a": 7.716, "b": 13.367, "c": 12.561, "beta": 101.84}, "sites": [["Ra", "2a", 0, 0, 0], ["Sn", "2d", 0, 0.5, 0.5], ["Sn", "4g", 0, 0.3334, 0], ["Sn", "4h", 0, 0.1668, 0.5], ["Br", "4i", 0.1255, 0, 0.3674], ["Br", "4i", 0.318, 0, 0.8624], ["Br", "8j", 0.1233, 0.3319, 0.3742], ["Br", "8j", 0.2275, 0.1822, 0.1369]], "relaxed_in": "r²SCAN+rVV10", "before_relaxation": {"source": "a guess, made by putting other elements into another crystal's structure, with its cell estimated from like compounds, by learned potentials and a fit to DFT's volumes", "space_group": "C2/m", "cell": {"a": 7.68, "b": 13.337, "c": 13.802, "beta": 90.31}, "sites": [["Ra", "2a", 0, 0, 0], ["Sn", "2d", 0, 0.5, 0.5], ["Sn", "4g", 0, 0.3333, 0], ["Sn", "4h", 0, 0.1667, 0.5], ["Br", "4i", 0.1652, 0, 0.382], ["Br", "4i", 0.3634, 0, 0.876], ["Br", "8j", 0.1651, 0.3333, 0.3842], ["Br", "8j", 0.1825, 0.1818, 0.1237]]}}, "notes_on_the_results": {"notes": ["DFT reaches this structure both by itself and after a learned potential has taken the relaxation's first steps. No distortion of lower symmetry was looked for, except any that an order of spins or orbitals brings, so the crystal may be unstable against one.", "Through its 6 Br, Ra shares edges with 6 Sn. Through their 6 Br, Sn1 and Sn3 each share edges with 6 Sn. Through its 6 Br, Sn2 shares edges with 3 Ra and 3 Sn.", "The strongest bonds, judged by their lengths, form layers, and the shortest contact between those is Br–Br at 3.81 Å.", "No moments survive from a start with parallel spins.", "Whether the band gap is direct is left open, since the calculated cell is nearly 3 copies of a smaller one, whose bands it folds together."]}, "run_times": {"relaxation_and_ground_state": ["The learned potential PET-MAD, first guess at the structure, which DFT may not use (18 atoms): 14 s on 4 vCPUs (AMD EPYC).", "Our DFT code, r²SCAN+rVV10 single point, 2 runs (18 atoms, 18 k-points, spin-polarised): 46 to 79 s each on 16 vCPUs (Intel Xeon).", "Our DFT code, r²SCAN+rVV10 single point (18 atoms, 12 k-points): 72 s on 4 vCPUs (Intel Xeon).", "Our DFT code, r²SCAN+rVV10 relaxation, 4 runs (18 atoms): from 23 s (75 k-points, 2 steps) to 3.0 min (12 k-points, 9 steps) on 16 vCPUs, summing to 6.7 min.", "Our DFT code, r²SCAN+rVV10 single point with band energies, 4 runs (18 atoms, 18 k-points): from 17 s (bands at 62 k-points) to 45 s (bands at 15 k-points) on 16 vCPUs, summing to 1.8 min.", "Our DFT code, r²SCAN+rVV10+SOC single point with band energies (18 atoms, 12 k-points, bands at 12 k-points): 2.5 min on 16 vCPUs (Intel Xeon).", "Together these used 3.6 vCPU-hours."]}}